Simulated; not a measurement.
{"formula": "Cs3NbOS3", "space_group": "R3m", "property": "relaxed structure and formation energy", "method": {"name": "r²SCAN+rVV10", "program": "dft"}, "notes": ["A learned potential took the relaxation's first steps, and DFT finished it. No distortion of lower symmetry was looked for, except any that an order of spins or orbitals brings, so the crystal may be unstable against one.", "The hull is built from a list of measured and predicted phases of these elements, in the same method. Most of those were relaxed by a learned potential and then loosely by DFT, which in a few left the potential's cell as it was.", "In our tests the cohesive energies of 22 transition metals missed by 0.4 eV per atom on average, and a compound carries its elements' errors in proportion.", "The formation energy is relative to bcc Cs, bcc Nb, O₂ molecules and orthorhombic S₈.", "Our list of phases has no other structure of this formula, so none was compared.", "The gap in r²SCAN+rVV10 is typically 20 to 30% too narrow, by our tests."], "structure": {"cell": {"a": 11.273, "c": 7.121}, "sites": [["Cs", "9b", 0.1381, 0.8619, 0], ["Nb", "3a", 0, 0, 0.5943], ["O", "3a", 0, 0, 0.8443], ["S", "9b", 0.1134, 0.8866, 0.4992]], "relaxed_in": "r²SCAN+rVV10", "before_relaxation": {"source": "a guess, made by putting other elements into another crystal's structure, and relaxing or resizing it with learned potentials", "space_group": "R3m", "cell": {"a": 11.486, "c": 7.099}, "sites": [["Cs", "9b", 0.1397, 0.8603, 0], ["Nb", "3a", 0, 0, 0.5984], ["O", "3a", 0, 0, 0.85], ["S", "9b", 0.1113, 0.8887, 0.502]]}}, "values": {"formation_energy_eV_per_atom": -1.753, "energy_above_hull_meV_per_atom": 0, "cohesive_energy_eV_per_atom": 4.4, "band_gap_eV": 3.12, "gap_is_direct": true, "least_direct_gap_eV": 3.12, "density_g_per_cm3": 3.84, "volume_Å3_per_atom": 32.65, "magnetic_order": "none", "dimensions_of_bonding": 3, "is_polar": true, "nearest_neighbours_Å": {"Nb–O": 1.78, "Nb–S": 2.32, "Cs–O": 2.92}, "neighbours": {"Cs": "1 O at 2.92 Å, 6 S at 3.52 to 3.94 Å and 1 Nb at 3.95 Å", "Nb": "1 O at 1.78 Å and 3 S at 2.32 Å [NbOS₃ tetrahedron]", "O": "1 Nb at 1.78 Å and 3 Cs at 2.92 Å", "S": "1 Nb at 2.32 Å and 6 Cs at 3.52 to 3.94 Å"}, "lowest_mixture_of_other_formulas": [{"formula": "Cs3NbS4", "space_group": "Pnma", "share_of_atoms": 0.667, "formation_energy_eV_per_atom": -1.522, "structure_is_from": "Alexandria"}, {"formula": "CsNbO3", "space_group": "P2_1/c", "share_of_atoms": 0.208, "formation_energy_eV_per_atom": -2.775, "structure_is_from": "the Materials Project"}, {"formula": "Cs2S", "space_group": "Pnma", "share_of_atoms": 0.125, "formation_energy_eV_per_atom": -1.279, "structure_is_from": "the Materials Project"}], "energy_above_that_mixture_meV_per_atom": 0}, "notes_on_the_results": {"notes": ["The relaxed crystal is itself among the listed phases, one built by analogy with a form of Cs₃NbTeS₃.", "No moments survive from a start with parallel spins.", "The band gap is direct, at the zone-boundary point k = (0, 1, 0.5). Here k is in the reciprocal axes of the conventional cell."], "on_the_method": {"known_error": "On compounds with a large volume per atom in our tests, it missed measured formation enthalpies by 0.06 eV per atom and volumes by 1.7% on average. Its competing phases and elements may have used any of our builds. Put on one zero, their energies agreed within 0.13 meV per atom in nine of ten, but about one magnetic run in fifty ended in another state."}}, "run_times": {"relaxation_and_ground_state": ["The learned potential PET-MAD, first guess at the structure, which DFT may not use (8 atoms): 12 s on 4 vCPUs (Intel Xeon).", "r²SCAN+rVV10 single point, 2 runs (8 atoms): 10 s (32 k-points, spin-polarised) and 13 s (175 k-points) on 4 vCPUs (AMD EPYC).", "r²SCAN+rVV10 relaxation (8 atoms, 32 k-points, 6 steps): 16 s on 4 vCPUs (AMD EPYC).", "r²SCAN+rVV10 single point with band energies, 2 runs (8 atoms, 32 k-points): 9 s (bands at 3 k-points) and 10 s (bands at 33 k-points) on 4 vCPUs (AMD EPYC).", "Together these used 4.7 vCPU-minutes."]}}